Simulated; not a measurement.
{"formula": "Y2Pd15Ag2", "space_group": "R-3m", "property": "optical response and colour of a metal", "method": {"name": "r²SCAN", "program": "dft", "known_error": "In our tests on 21 metals, its reflectance near 633 nm missed the measured one by 4 percentage points in the median, but by 19 to 28 in copper, TiN and AuAl₂, and in an earlier test by 38 in VN."}, "notes": ["The spectrum is that of independent particles, without local fields or spin–orbit coupling. The free electrons' damping isn't calculated, but taken as 0.1 eV. The transitions between bands are smeared by 0.1 eV, and their lifetimes, which would smooth peaks and dips, are left out.", "A reflectance is a flat surface's at normal incidence, and the colour is that of its mirror reflection in daylight. They and ε are means over polarisations. The film is free-standing and has that mean ε, and the sunlight is AM1.5G. The sphere is far smaller than the wavelength, and a value for a range is a mean over photon energy.", "The lowest plasmon is taken as the first energy at which ε₁ rises through zero with an ε₂ under 2, or under 5 if that zero is sharp. The strongest peak of energy loss can lie far higher. Over 8 eV ε₁ often grazes zero, so the plasmon can be many eV wide, and another zero could have counted. Its energy hasn't been tested against measurement."], "structure": {"cell": {"a": 9.052, "c": 13.593}, "sites": [["Y", "6c", 0, 0, 0.3448], ["Pd", "9d", 0.5, 0, 0.5], ["Pd", "18f", 0.3174, 0, 0], ["Pd", "18h", 0.1639, 0.8361, 0.4924], ["Ag", "6c", 0, 0, 0.0982]], "relaxed_in": "r²SCAN", "starting_structure": "a guess, made by putting other elements into a known structure and scaling its cell"}, "values": {"unscreened_plasma_energy_of_free_electrons_eV": 3.67, "polarisation_of_plasmon_and_onset": "none, as they are those of the mean ε", "lowest_plasmon_eV": 8.21, "interband_onset_eV": null, "reflectance_percent": {"450 nm": 54, "550 nm": 56, "633 nm": 60, "650 nm": 61}, "permittivity_at_633_nm": {"ε1": -6.7, "ε2": 18}, "interband_ε2": {"0.5 eV": 88, "0.75 eV": 57, "1 eV": 43, "1.25 eV": 30, "1.5 eV": 23, "2 eV": 17, "3 eV": 13, "5 eV": 4.9}, "plasmonic_quality_−ε1/ε2_at_633_nm": 0.37, "colour_CIELAB": {"L*": 80, "a*": 2, "b*": 2, "C*": 3}, "sunlight_absorbed_by_an_opaque_piece_percent": 35, "daylight_through_a_10_nm_film_percent": 27, "width_of_hyperbolic_range_eV": 0.0, "absorption_of_a_small_sphere_in_water_um2_per_um3": {"400 to 700 nm": 17, "700 to 1350 nm": 4.8}, "mean_interband_ε2_from_800_to_2500_nm": 44}, "ground_state": {"method": "r²SCAN", "program": "dft", "energy_above_hull_meV_per_atom": 67, "magnetic_order": "none"}, "notes_on_the_results": {"notes": ["With the transitions between bands, the lowest plasmon lies at 8.21 eV, where the mean ε₁ rises through zero and ε₂, with the free electrons' part, is 1.4. By axis, the lowest plasmons are: none under 8 eV across c and 7.98 eV along c.", "The mean ε₂ of the transitions between bands is already over 1 at 0.3 eV, the lowest energy that is looked at, so no onset is given. A clear window, in which it stays under 1 just above the plasmon, is looked for only where the plasmon lies under 5 eV.", "At 633 nm, depending on the polarisation, it reflects 58% across c and 65% along c, a contrast of 7 points.", "The absorption of a small sphere of it in water has no strong, clear peak between 0.5 and 5 eV, but rises to 106 μm² per μm³ by 5 eV. The sphere's plasmon needs ε₁ near −3.5 and a small ε₂."]}, "run_times": {"this_property": ["r²SCAN single point with independent-particle optics (19 atoms, 200 k-points, 347 bands, k·p interpolation between the k-points): 11 min on 4 vCPUs (Intel Xeon)."]}}